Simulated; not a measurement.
{"title": "The residual resistivity of NiAl (CsCl type) with V on sites of Al, 11.8 for each 100 of all its sites, which is 24% of its Al sites", "composition, at.%": {"Ni": 50.0, "Al": 38.2, "V": 11.8}, "the perfect crystal": "NiAl (CsCl type), Pm-3m (221)", "series": ["The residual resistivity of NiAl (CsCl type) with V on sites of Al", "The residual resistivity of NiAl (CsCl type) with defects, about 12 for each 100 of all the crystal's sites", "The residual resistivity of aluminides with V on sites of Al, about 12 for each 100 of all the crystal's sites"], "method": "The Kubo–Greenwood formula, summed by our own script on the levels and velocities of plane-wave PAW DFT in VASP 6.6.1, in PBEsol, r²SCAN and LDA, all on structures that PBEsol relaxed at 400 eV on 2×2×2 k-points. Each method has one self-consistent run on each cell, on 8 other inequivalent k-points, at 400 eV, with a Gaussian smearing of 0.1 eV and the PBE PAW datasets Al, V_pv and Ni. The moments are collinear and began parallel, but were free to turn over, and no other magnetic order was tried. Each spin's resistivity is fitted alone, and the two are combined in parallel, as if no spin flipped. PBEsol comes first, since r²SCAN tends to overestimate metals' moments. Since weak moments are easily lost, each run's charge first settled without spin, and moments of 0.4 μB on each Ni and 1.2 μB on each V then had 20 steps of plain mixing, before Pulay's. The atoms' relaxation lacked that care, and may have had smaller moments or none. The perfect crystal was run without spin. A periodic cell conducts perfectly by itself, so each one's conductivity, as a mean over directions, was summed with an added scattering rate η of 0.1 to 0.5 eV (a Lorentzian's half width), and fitted to 1/(ρ + aη) + cη. The result is the cells' mean ρ, and the extrapolation is our own. The atoms are at rest, so it leaves out phonons, as well as grain boundaries, surfaces, spin–orbit coupling and localisation beyond the cell.", "structures found by": "Three supercells of different shapes each had 106 Ni and 106 Al sites. In each, 25 random Al atoms were replaced by V. Each cell was shaken and relaxed on the learned potential PET-MAD, and PBEsol then relaxed its atoms and its cell. The disorder is frozen in, and wasn't annealed. We didn't calculate whether the crystal would hold so much, or would hold it in this form, so a real film may instead have other defects, clusters or a second phase.", "our tests": "We compared about 680 of our results with about 3 defects for each 100 sites, in PBEsol, with the dilute limit by another method and program, which they needn't match exactly. In hosts with ample carriers, about 530 defects with no spin gave a median of 0.99 times that limit, with four fifths between 0.78 and 1.22 times, and all between 0.3 and 2.5. Another 70 weak scatterers, whose limit is under 5 µΩ·cm, gave 0.8 to 2.3 times, and 34 that were run with spin 0.2 to 1.9. In semimetals and other hosts with few carriers, 46 gave 0.1 to 3.3 times. That leaves out the cases that we call unresolved and ten whose guests lay in another place, and no larger amount was compared. The functionals share these errors, so their spread is no bound on them.", "lab check": "This method narrowly passed its lab check on crystals. r²SCAN (or PBEsol, for three with moments) was off by a factor of 1.32 on average, where our limit for passing is 1.35, against the measured residual resistivities of 21 crystals with 2 to 26% of vacancies or solutes. It gave 0.6 to 1.3 times the measured value, but 3.5 times for one nitride whose perfect crystal is unstable. It put in the right order all ten pairs that differ only in amount, and whose measured values differ by over 20%. None had interstitials or exchanged atoms, and none was of NiAl, TiN, Ru, Mo, Rh or Ir.", "doubts": ["Its moments began parallel, and its electrons' spins never flip. Unaligned moments or spin–orbit coupling could raise the value. r²SCAN tends to overestimate metals' moments."], "results": {"PBEsol": {"the residual resistivity, in µΩ·cm": 117, "the same from each cell alone, µΩ·cm": [119, 108, 124], "the same from η of 0.2 to 0.6 eV, µΩ·cm": 118, "the same for each spin alone, along the starting moments and against them, as a mean over the cells with spin, µΩ·cm": [260, 220], "the same for the perfect crystal, which should give zero, µΩ·cm": 0.3, "states at the Fermi level, per eV and atom": 0.66, "the perfect crystal's states there": 0.39, "mean and largest size of an atom's moment, μB": [0.06, 1.14], "each cell's net moment and the sum of its atoms' moments' sizes, μB": [[7.4, 9.2], [12.5, 13.3]]}, "r²SCAN": {"the residual resistivity, in µΩ·cm": 103, "the same from each cell alone, µΩ·cm": [105, 93.7, 109], "the same from η of 0.2 to 0.6 eV, µΩ·cm": 105, "the same for each spin alone, along the starting moments and against them, as a mean over the cells with spin, µΩ·cm": [290, 160], "the same for the perfect crystal, which should give zero, µΩ·cm": 0.3, "states at the Fermi level, per eV and atom": 0.54, "the perfect crystal's states there": 0.38, "mean and largest size of an atom's moment, μB": [0.16, 1.51], "each cell's net moment and the sum of its atoms' moments' sizes, μB": [[29.1, 29.6], [38.8, 39.3], [31.5, 31.7]]}, "LDA": {"the residual resistivity, in µΩ·cm": 119, "the same from each cell alone, µΩ·cm": [120, 112, 125], "the same from η of 0.2 to 0.6 eV, µΩ·cm": 120, "the same for each spin alone, along the starting moments and against them, as a mean over the cells with spin, µΩ·cm": [250, 230], "the same for the perfect crystal, which should give zero, µΩ·cm": 0.3, "states at the Fermi level, per eV and atom": 0.69, "the perfect crystal's states there": 0.39, "mean and largest size of an atom's moment, μB": [0.04, 0.96], "each cell's net moment and the sum of its atoms' moments' sizes, μB": [[5.2, 5.8], [8.4, 8.7]]}}, "the methods' range, as % of their mean": 14, "the resistivity over the number of defects for each 100 of all the sites, µΩ·cm": {"PBEsol": 9.9, "r²SCAN": 8.7, "LDA": 10}, "the relaxed cells, in PBEsol": {"density, g/cm³": 6.44, "the perfect crystal's density, g/cm³": 6.1, "swelling over the perfect crystal with as many sites, % by volume (unsure by 0.5 points or more)": 0.9, "the largest principal strain of any cell against the perfect crystal, at equal volumes, % (unsure by up to 2 points)": 1.7, "rms move of the atoms from their sites, Å": 0.08, "shortest and typical distance from an atom of the first element to the nearest of the second, Å": {"V–V": [2.38, 2.74], "V–Al": [2.77, 2.83], "V–Ni": [2.29, 2.44], "Al–Al": [2.7, 2.83], "Al–Ni": [2.36, 2.45], "Ni–Ni": [2.6, 2.78]}}, "the first cell": {"vectors, Å": [[0.006, -11.402, 5.748], [2.88, -5.711, -11.513], [14.341, 2.842, 2.87]], "atoms, Å": [["Al", 4.38, -9.99, -7.21], ["Al", 4.28, -15.69, -4.33], ["Al", 4.32, -12.85, -4.35], ["Al", 4.33, -9.98, -1.46], ["Al", 4.34, -10.02, 1.44], ["Al", 4.36, -9.99, 4.3], ["Al", 4.29, -7.07, -4.3], ["Al", 4.34, -7.18, -1.43], ["Al", 4.34, -7.17, 1.43], ["Al", 4.32, -7.14, 4.31], ["Al", 4.27, -4.28, -7.24], ["Al", 4.32, -4.28, 1.41], ["Al", 7.2, -9.97, -7.19], ["Al", 4.3, -12.86, 1.44], ["Al", 4.33, -1.41, 1.43], ["Al", 7.21, -15.69, -4.35], ["Al", 7.21, -12.84, -4.34], ["Al", 7.2, -12.85, -1.47], ["Al", 7.21, -9.97, -4.32], ["Al", 7.21, -10.01, -1.47], ["Al", 7.19, -10.05, 1.41], ["Al", 7.19, -7.11, -7.19], ["Al", 7.18, -7.12, -1.45], ["Al", 7.19, -7.14, 1.42], ["Al", 7.19, -7.11, 4.31], ["Al", 7.17, -4.27, -7.19], ["Al", 7.17, -4.27, -1.44], ["Al", 7.15, -4.28, 1.41], ["Al", 7.18, -1.5, -1.48], ["Al", 10.03, -7.12, -7.18], ["Al", 7.18, -9.98, 7.17], ["Al", 10.09, -12.83, -1.49], ["Al", 10.07, -9.95, -4.32], ["Al", 10.01, -10.01, 1.46], ["Al", 10.01, -10.01, 4.3], ["Al", 10.05, -7.12, -4.31], ["Al", 10.04, -7.12, -1.43], ["Al", 10.03, -7.15, 1.44], ["Al", 10.04, -7.14, 4.31], ["Al", 12.92, -12.83, -4.36], ["Al", 10.08, -4.29, -7.23], ["Al", 10.05, -4.29, -4.32], ["Al", 10.09, -4.29, -1.39], ["Al", 10.04, -4.27, 1.45], ["Al", 10.01, -4.3, 4.27], ["Al", 10.06, -1.43, -1.42], ["Al", 10.04, -1.42, 1.44], ["Al", 12.86, -7.14, -7.25], ["Al", 10.03, 1.41, 1.41], ["Al", 12.93, -12.83, -1.44], ["Al", 12.89, -10.03, -1.4], ["Al", 12.92, -10.0, 1.43], ["Al", 12.92, -10.02, 4.3], ["Al", 12.89, -7.16, -4.33], ["Al", 12.85, -7.1, -1.37], ["Al", 12.91, -7.14, 1.44], ["Al", 12.9, -7.14, 4.32], ["Al", 12.89, -7.13, 7.18], ["Al", 12.91, -4.28, -7.19], ["Al", 12.91, -4.3, -4.33], ["Al", 12.94, -4.26, -1.42], ["Al", 12.93, -4.26, 1.46], ["Al", 12.9, -4.27, 4.32], ["Al", 12.92, -1.41, -4.32], ["Al", 12.97, -1.45, -1.45], ["Al", 15.77, -4.31, -7.17], ["Al", 15.8, -12.85, -1.43], ["Al", 15.77, -9.93, 1.37], ["Al", 1.47, -12.85, 1.43], ["Al", 15.8, -7.1, -1.47], ["Al", 1.44, -9.99, -1.46], ["Al", 1.42, -9.99, 1.46], ["Al", 1.41, -9.97, 4.31], ["Al", 15.74, -4.42, -4.36], ["Al", 1.42, -7.18, -1.41], ["Al", 1.46, -7.16, 1.45], ["Al", 4.32, -12.83, -7.2], ["Al", 1.42, -4.27, -1.41], ["Al", 1.49, -4.28, 1.43], ["Al", 1.39, -1.43, -1.41], ["Al", 4.32, -7.14, -10.06], ["V", 4.3, -12.79, -1.51], ["V", 4.35, -9.93, -4.32], ["V", 4.38, -7.17, -7.22], ["V", 4.14, -4.28, -4.41], ["V", 4.24, -4.34, -1.44], ["V", 4.3, -1.37, -1.43], ["V", 7.18, -10.01, 4.29], ["V", 7.17, -7.0, -4.32], ["V", 10.07, -12.82, -4.35], ["V", 7.12, -4.05, -4.29], ["V", 10.04, -9.99, -7.2], ["V", 7.12, -1.67, -4.33], ["V", 7.17, -1.43, 1.44], ["V", 10.04, -10.0, -1.44], ["V", 10.01, -1.49, -4.32], ["V", 13.0, -9.93, -4.3], ["V", 15.73, -9.84, -4.3], ["V", 12.94, -1.38, 1.45], ["V", 12.91, -1.46, 4.32], ["V", 12.91, 1.36, 1.45], ["V", 15.77, -9.92, -1.57], ["V", 15.75, -7.32, -4.27], ["V", 15.84, -4.21, -1.51], ["V", 15.84, -1.47, -4.25], ["V", 1.59, -4.37, -4.36], ["Ni", 0.06, -5.68, 2.82], ["Ni", 14.3, 2.81, 2.87], ["Ni", 2.84, -14.24, -5.79], ["Ni", 2.83, -14.19, -2.91], ["Ni", 3.03, -11.33, -5.71], ["Ni", 2.92, -11.39, -2.96], ["Ni", 2.89, -11.39, -0.01], ["Ni", 2.86, -11.39, 2.91], ["Ni", 2.91, -8.64, -8.62], ["Ni", 2.93, -8.59, -5.81], ["Ni", 2.87, -8.55, -2.9], ["Ni", 2.88, -8.61, 0.04], ["Ni", 2.89, -8.57, 2.88], ["Ni", 2.87, -5.77, -8.59], ["Ni", 2.93, -5.91, -5.97], ["Ni", 2.83, -5.77, -2.7], ["Ni", 2.9, -5.76, 0.0], ["Ni", 2.93, -5.72, 2.86], ["Ni", 2.89, -14.11, -0.14], ["Ni", 2.88, -2.81, -2.76], ["Ni", 2.93, -2.81, -0.05], ["Ni", 2.87, 0.02, -0.02], ["Ni", 5.76, -14.29, -5.78], ["Ni", 5.74, -14.25, -2.91], ["Ni", 5.77, -11.41, -5.74], ["Ni", 5.72, -11.41, -2.92], ["Ni", 5.75, -11.48, -0.04], ["Ni", 5.81, -11.47, 2.86], ["Ni", 5.79, -8.54, -8.65], ["Ni", 5.76, -8.49, -5.7], ["Ni", 5.78, -8.53, -2.94], ["Ni", 5.78, -8.59, 0.0], ["Ni", 5.8, -8.58, 2.88], ["Ni", 5.81, -8.54, 5.73], ["Ni", 5.75, -5.72, -8.66], ["Ni", 5.74, -5.68, -5.74], ["Ni", 5.75, -5.61, -2.9], ["Ni", 5.72, -5.71, -0.02], ["Ni", 5.76, -5.69, 2.88], ["Ni", 5.62, -2.8, -5.91], ["Ni", 5.53, -2.92, -2.73], ["Ni", 5.7, -2.83, -0.03], ["Ni", 5.78, -2.85, 2.89], ["Ni", 5.8, -0.06, -0.03], ["Ni", 8.66, -14.25, -2.93], ["Ni", 8.65, -11.4, -5.77], ["Ni", 8.68, -11.43, -2.91], ["Ni", 8.65, -11.47, -0.02], ["Ni", 8.56, -11.48, 2.84], ["Ni", 8.63, -8.52, -5.74], ["Ni", 8.62, -8.51, -2.88], ["Ni", 8.63, -8.59, -0.03], ["Ni", 8.57, -8.57, 2.9], ["Ni", 8.55, -8.56, 5.73], ["Ni", 8.64, -5.71, -8.65], ["Ni", 8.58, -5.65, -5.72], ["Ni", 8.6, -5.66, -2.89], ["Ni", 8.62, -5.69, 0.01], ["Ni", 8.58, -5.69, 2.86], ["Ni", 8.71, -2.88, -5.83], ["Ni", 8.75, -2.9, -2.81], ["Ni", 8.59, -2.85, 0.03], ["Ni", 8.51, -2.86, 2.85], ["Ni", 8.53, -0.05, 0.0], ["Ni", 11.5, -14.25, -2.94], ["Ni", 11.48, -11.35, -5.74], ["Ni", 11.48, -11.38, -2.93], ["Ni", 11.39, -11.43, 0.03], ["Ni", 11.45, -11.44, 2.84], ["Ni", 11.48, -8.6, -5.79], ["Ni", 11.48, -8.58, -2.83], ["Ni", 11.41, -8.6, 0.01], ["Ni", 11.47, -8.58, 2.88], ["Ni", 11.51, -8.62, 5.75], ["Ni", 11.44, -5.74, -8.66], ["Ni", 11.48, -5.7, -5.76], ["Ni", 11.48, -5.69, -2.87], ["Ni", 11.47, -5.69, 0.04], ["Ni", 11.49, -5.73, 2.86], ["Ni", 11.48, -5.67, 5.75], ["Ni", 11.47, -2.85, -5.75], ["Ni", 11.47, -2.84, -2.88], ["Ni", 11.53, -2.82, 0.05], ["Ni", 11.5, -2.83, 2.86], ["Ni", 11.5, -0.02, -0.01], ["Ni", 11.46, 0.01, 2.91], ["Ni", 14.36, -14.31, -2.92], ["Ni", 14.36, -11.44, -2.89], ["Ni", 14.44, -11.41, -0.01], ["Ni", 14.42, -11.42, 2.85], ["Ni", 14.25, -8.54, -5.93], ["Ni", 14.18, -8.48, -2.74], ["Ni", 14.33, -8.56, -0.04], ["Ni", 14.33, -8.55, 2.87], ["Ni", 14.31, -8.59, 5.76], ["Ni", 14.32, -5.8, -5.8], ["Ni", 14.31, -5.73, -2.86], ["Ni", 14.36, -5.68, -0.02], ["Ni", 14.34, -5.74, 2.89], ["Ni", 14.31, -5.67, 5.77], ["Ni", 14.36, -2.83, -5.72], ["Ni", 14.33, -2.88, -2.93], ["Ni", 14.39, -2.84, 0.01], ["Ni", 14.36, -2.85, 2.92], ["Ni", 14.4, -0.06, -0.06], ["Ni", 14.32, -0.01, 2.96]]}, "run_times": ["relaxations with the learned potential PET-MAD, and not DFT, 4 runs (212 atoms): 32 to 61 s each on 4 vCPUs (AMD EPYC).", "PBEsol test for moments, in VASP, 4 runs (212 atoms): 1,815 to 6,773 s each on 32 vCPUs (AMD EPYC).", "PBEsol relaxation, in VASP, 5 runs (212 atoms): 535 to 13,725 s each on 32 vCPUs (AMD EPYC, Intel Xeon).", "r²SCAN single point with optical matrix elements, in VASP, 6 runs (212 atoms): 2,941 to 18,720 s each on 32 vCPUs (AMD EPYC, Intel Xeon).", "PBEsol single point with optical matrix elements, in VASP, 6 runs (212 atoms): 1,692 to 12,032 s each on 32 vCPUs (AMD EPYC, Intel Xeon).", "LDA single point with optical matrix elements, in VASP, 6 runs (212 atoms): 1,559 to 9,724 s each on 32 vCPUs (AMD EPYC, Intel Xeon)."]}